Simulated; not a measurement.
{"formula": "CdSiO3", "space_group": "P2_1/c", "property": "relaxed structure and ground state", "method": {"name": "BLYP", "program": "dft", "in_general": "The crystal is relaxed with density functional theory in a plane-wave PAW code, using BLYP, a GGA functional, with spin. DFT starts from a learned potential's guess (PET-MAD or PET-OMat) where that lies near the starting structure, and from the starting structure too where the guess goes far. A few collinear magnetic orders are tried wherever a moment survives, and the relaxation keeps the starting symmetry unless such an order lowers it. All this is at 0 K, for perfectly ordered crystals, without zero-point energy, spin–orbit coupling, a Hubbard U or long-range dispersion forces."}, "values": {"volume_Å3_per_atom": 13.64, "density_g_per_cm3": 4.59, "formation_energy_eV_per_atom": -2.178, "band_gap_eV": 2.5, "least_direct_gap_eV": 2.5, "magnetic_order": "none"}, "structure": {"cell": {"a": 7.119, "b": 7.429, "c": 15.543, "beta": 95.18}, "sites": [["Cd", "4e", 0.0116, 0.1176, 0.2466], ["Cd", "4e", 0.2391, 0.6178, 0.5909], ["Cd", "4e", 0.2569, 0.1138, 0.6047], ["Si", "4e", 0.2382, 0.1738, 0.9098], ["Si", "4e", 0.2396, 0.596, 0.9102], ["Si", "4e", 0.4516, 0.6118, 0.3061], ["O", "4e", 0.0432, 0.1345, 0.8467], ["O", "4e", 0.0419, 0.6352, 0.8502], ["O", "4e", 0.2188, 0.1355, 0.0108], ["O", "4e", 0.2364, 0.6322, 0.0134], ["O", "4e", 0.2975, 0.115, 0.3981], ["O", "4e", 0.3048, 0.6075, 0.2197], ["O", "4e", 0.3205, 0.1135, 0.1987], ["O", "4e", 0.4114, 0.7076, 0.8676], ["O", "4e", 0.4149, 0.0624, 0.8712]], "relaxed_in": "BLYP", "starting_structure": "a measured one from the Crystallography Open Database", "before_relaxation": {"space_group": "P2_1/c", "cell": {"a": 6.946, "b": 7.256, "c": 15.07, "beta": 94.79}, "sites": [["Cd", "4e", 0.0123, 0.1239, 0.2485], ["Cd", "4e", 0.2496, 0.6279, 0.5987], ["Cd", "4e", 0.2537, 0.1199, 0.6015], ["Si", "4e", 0.2385, 0.1612, 0.9101], ["Si", "4e", 0.2394, 0.5902, 0.9106], ["Si", "4e", 0.4539, 0.6233, 0.3014], ["O", "4e", 0.0431, 0.1232, 0.8463], ["O", "4e", 0.0428, 0.6305, 0.8491], ["O", "4e", 0.2259, 0.1201, 0.0132], ["O", "4e", 0.2314, 0.6289, 0.0148], ["O", "4e", 0.2977, 0.1239, 0.4004], ["O", "4e", 0.3046, 0.6241, 0.2141], ["O", "4e", 0.3173, 0.1255, 0.2045], ["O", "4e", 0.4158, 0.6982, 0.8667], ["O", "4e", 0.4167, 0.0551, 0.8659]]}}, "measured": ["Measured at an unlisted temperature: a = 6.946 Å, b = 7.256 Å, c = 15.070 Å and β = 94.79° (Weil, Acta Crystallographica E, 2005; COD 2206022). The relaxed volume is 8.2% larger. In the measured cell, the relaxed fractional coordinates put every atom within 0.16 Å of its measured place."], "notes_on_the_results": {"notes": ["Relaxed CdSiO₃: space group P2_1/c, 60 atoms in the primitive cell, 13.64 Å³ per atom, 4.59 g/cm³", "Neighbours: Cd1 has 7 O (6 at 2.36 to 2.47 and 1 at 2.97 Å). Cd2 has 6 O (5 at 2.21 to 2.51 and 1 at 2.87 Å) [CdO₆ octahedron, uneven bonds, angles 64 to 114°]. Cd3 has 6 O at 2.30 to 2.51 Å [CdO₆ octahedron, angles 63 to 110°]. Si1, Si2 and Si3 have 4 O at 1.61 to 1.69 Å [SiO₄ tetrahedron, angles 103 to 122°]. O1, O2 and O7 have 1 Si at 1.63 to 1.65 Å and 3 Cd at 2.30 to 2.51 Å. O3 and O4 have 1 Si at 1.61 to 1.63 Å and 2 Cd at 2.21 to 2.37 Å. O5 has 2 Si at 1.64 Å (147° apart) and 1 Cd at 2.97 Å. O6 has 1 Si at 1.63 Å and 3 Cd (1 at 2.36, 1 at 2.43 and 1 at 2.87 Å). O8 and O9 have 2 Si at 1.66 to 1.69 Å (140 to 142° apart) and 1 Cd at 2.46 to 2.51 Å. The shortest Cd–Si distance is 3.11 Å, Si–Si 3.14 Å and Cd–Cd 3.50 Å.", "Formation energy: −2.178 eV per atom, from hcp Cd (space group P6_3/mmc), Si (space group Fd-3m) and O₂ molecules.", "Magnetism: no moments survive from a start with parallel spins.", "Band gap (BLYP): 2.50 eV, direct, at Γ. The valence bands are as high at a point near k = (0.44, 0, 0.38), to within 0.01 eV. Here k is in the reciprocal axes of the conventional cell."]}, "run_times": {"this_calculation": ["The learned potential PET-MAD, first guess at the structure, which DFT may not use (60 atoms): 13 s on 4 vCPUs (Intel Xeon).", "BLYP single point, 2 runs (60 atoms): 15 s (18 k-points, spin-polarised) and 19 s (48 k-points) on 16 vCPUs (AMD EPYC).", "BLYP relaxation (60 atoms, 18 k-points, 7 steps): 18 s on 16 vCPUs (AMD EPYC).", "BLYP single point with band energies, 3 runs (60 atoms, 12 k-points): from 11 s (bands at 10 k-points) to 20 s (bands at 27 k-points) on 16 vCPUs (AMD EPYC), summing to 43 s.", "Together these used 26 vCPU-minutes."]}}